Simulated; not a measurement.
{"formula": "YBiCr2O8", "space_group": "F222", "property": "piezoelectric response", "method": {"name": "PBEsol+U (U = 2.8 eV on Cr), from the Berry phases and stresses of strained cells, the Born charges and the vibrations at Γ, at 0 K, in its magnetic order", "program": "dft", "known_error": "In our tests of r²SCAN on three crystals like wurtzite, d₃₃ was 2 to 20% from the measured one, and a soft crystal's coefficients, or those whose electrons' and atoms' parts largely cancel, can be much further off; none of those tests was on a magnet or was in PBEsol+U."}, "notes": ["The coefficients are the independent ones of one domain, in Voigt's notation, with x along a and y in the plane of a and b. e is for a held strain, and d for a free crystal. Both change sign in the inverted crystal.", "The values leave out spin–orbit coupling.", "The remaining notes are on the crystal's structure and ground state.", "r²SCAN+U can choose the wrong magnetic order, or give one to a crystal that really has none.", "With a U, an order of the d orbitals can distort a crystal far more than it really does."], "caution": "Some of these results are doubtful; see the notes after them.", "values": {"largest_longitudinal_e_C_per_m2": null, "largest_longitudinal_d_pC_per_N": null, "largest_shear_d_pC_per_N": null, "size_of_hydrostatic_d_pC_per_N": null, "largest_longitudinal_g_mV_m_per_N": null, "largest_thickness_coupling_k2_percent": null, "largest_shear_thickness_coupling_k2_percent": null, "largest_clamped_film_e31f_C_per_m2": null, "largest_harvesting_figure_GPa": null, "e_C_per_m2": null, "d_pC_per_N": null}, "structure": {"cell": {"a": 6.331, "b": 10.078, "c": 10.277}, "sites": [["Y", "4a", 0, 0, 0], ["Bi", "4c", 0.25, 0.25, 0.25], ["Cr", "4b", 0, 0, 0.5], ["Cr", "4d", 0.25, 0.25, 0.75], ["O", "16k", 0.081, 0.1597, 0.8431], ["O", "16k", 0.1753, 0.093, 0.4147]], "relaxed_in": "r²SCAN+U (U = 1 eV on Cr)", "starting_structure": "a calculated one, made by putting other elements into a structure from the Materials Project or the Crystallography Open Database and relaxing it with the learned potential PET-OMat"}, "ground_state": {"method": "r²SCAN+U", "program": "dft", "energy_above_hull_meV_per_atom": 48, "magnetic_order": "ferromagnetic"}, "notes_on_the_results": {"notes": ["Those differ slightly, which adds to the error of any difference between the runs, and can by itself fail a check.", "In r²SCAN+U the gap is under 0.3 eV, so the crystal was relaxed again in PBEsol+U, with a U of 2.8 eV on Cr. These results are for that crystal, and the structure that is given is the one from which it began. The new cell is 0.8% smaller, and its gap on the k-mesh is 0.10 eV. Part of any difference from a crystal whose values are in another functional is then the functional's.", "The numbers that follow are only as calculated, and are too unsure to count as results. In PBEsol+U the gap is only 0.10 eV, just under our limit of 0.1 eV, below which the response to a field may not be converged.", "Piezoelectric stress coefficients, with x along a and y in the plane of a and b: e₁₄ = −0.60, e₂₅ = 0.14 and e₃₆ = −0.23 C/m². Strain coefficients, for a free crystal, as calculated but too unsure to count: d₁₄ = −8.6, d₂₅ = 3.2 and d₃₆ = −5.6 pC/N.", "Elastic constants, with the atoms free and no field: C₁₁ = 302, C₁₂ = 85.0, C₁₃ = 89.8, C₂₂ = 132, C₂₃ = 114, C₃₃ = 143, C₄₄ = 69.9, C₅₅ = 41.8 and C₆₆ = 40.7 GPa.", "The longitudinal e is largest in size along (x, y, z) = (0.58, 0.58, 0.58), at −0.27 C/m². Of that, −0.06 comes from the electrons with the atoms held, and −0.21 from the atoms' shifts, to which the vibration at 168 cm⁻¹ (48% Y, 42% O and 11% Cr, by kinetic energy) gives −0.48.", "A plate's most nearly longitudinal thickness vibration has a coupling k² of up to 0.1%, with the plate's normal along (x, y, z) = (0.44, 0.62, 0.65). Along it, the static permittivity with the cell held is 37.1, and the stiffness against stretching is 192 GPa. A shear thickness vibration's k² is up to 0.6%, with the normal along (x, y, z) = (0.62, 0.00, 0.78). Its motion is along (x, y, z) = (0.00, 1.00, 0.00), with an e of 0.41 C/m² in size and a stiffness at zero field of 58.6 GPa. The static permittivity along that normal is 54.3.", "In a film that its substrate holds in the plane, the transverse coefficient e₃₁,f, which is the charge on its faces for a stretch in the plane, is up to 0.60 C/m² in size, with the film's normal along a. With that normal, e₃₁,f is −0.60 C/m² for a stretch along (x, y, z) = (0.00, 0.71, 0.71), against +0.60 for one across that. Of the −0.60, −0.30 comes from the electrons with the atoms held, and −0.30 from the atoms' shifts, to which the vibration at 168 cm⁻¹ (48% Y, 42% O and 11% Cr, by kinetic energy) gives −1.25. The harvesting figure e₃₁,f²/ε is up to 0.52 GPa, with the normal along (x, y, z) = (0.49, 0.71, 0.51), where e₃₁,f is 0.43 C/m² in size and the film's relative permittivity is 40.0.", "In size, the largest longitudinal d is 2.1 pC/N, along (x, y, z) = (0.58, 0.58, 0.58). The largest voltage coefficient g of a plate with electrodes on its faces, which is d over the free crystal's permittivity, both along its normal, is 6.1 mV m/N, along (x, y, z) = (0.37, 0.68, 0.63). The largest shear coefficient of any cut is 8.6 pC/N in size, with the field along a, and the shear in the plane normal to the field. The crystal isn't polar, so an equal pressure on all sides gives no polarisation.", "The remaining notes are on the crystal's structure and ground state.", "The crystal's relaxation began in space group I-4m2 with 12 atoms in the primitive cell, and didn't keep that symmetry.", "In our tests on oxides of tetravalent or pentavalent Cr, so narrow a gap in r²SCAN with a U was typically a quarter of HSE06's. So it may be several times too narrow, though the only one that we could set against measurement was too wide."]}, "run_times": {"this_property": ["PBEsol+U single point, 5 runs (12 atoms, spin-polarised): from 10 s (32 k-points, light settings) to 78 s (256 k-points) on 4 vCPUs (Intel Xeon), summing to 2.3 min.", "PBEsol+U search for the lowest filling of the orbitals, 2 runs (12 atoms, 3×3×3 k-mesh, spin-polarised, light settings): 13 s to 2.8 min each on 4 vCPUs (Intel Xeon).", "PBEsol+U relaxation, 2 runs (12 atoms, spin-polarised): 26 s (576 k-points, 2 steps) and 36 s (5×5×5 k-mesh, 8 steps) on 16 vCPUs.", "PBEsol+U single point with band energies, 3 runs (12 atoms, 576 k-points, spin-polarised): from 26 s (bands at 56 k-points) to 74 s (bands at 151 k-points) on 16 vCPUs, summing to 2.2 min.", "PBEsol+U DFPT Γ-point phonons, permittivity and Born charges with their ground state (12 atoms, 240 k-points, 960-point k-mesh for the field's response in a reduced basis, spin-polarised): 13 min on 16 vCPUs (AMD EPYC).", "PBEsol+U single point with Berry-phase polarisation, 4 runs (12 atoms, 8×8×8 k-mesh, spin-polarised): 1.9 to 3.0 min each on 16 vCPUs (Intel Xeon), summing to 9.5 min.", "PBEsol+U single point with Berry-phase polarisation, 3 runs (12 atoms, 8×8×8 k-mesh, spin-polarised): 19 to 55 s each on 16 vCPUs, summing to 2.0 min.", "Together these used 7.8 vCPU-hours."]}}